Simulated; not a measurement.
{"formula": "Sr2Rh4IrSb3", "space_group": "P-4m2", "property": "magnetic moments under pressure", "method": {"name": "r²SCAN, from cells of slightly less and more volume with the shape and atoms relaxed, at 0 K", "program": "dft", "known_error": "In our tests of r²SCAN on three strongly magnetic metals, the net moment's fall with pressure was within 12% of the measured one in two of them, but three times too small in YFe₂, and in 29 crystals whose d ln m/d ln V was 1 or more, another meta-GGA found no magnetic order in half, and typically differed by a factor of two in the rest."}, "notes": ["The values leave out spin–orbit coupling."], "caution": "The crystal's structure or ground state is in some doubt; see the notes after the results.", "structure": {"cell": {"a": 4.458, "c": 10.637}, "sites": [["Sr", "2g", 0, 0.5, 0.2544], ["Rh", "1a", 0, 0, 0], ["Rh", "1b", 0.5, 0.5, 0], ["Rh", "2g", 0, 0.5, 0.6209], ["Ir", "1c", 0.5, 0.5, 0.5], ["Sb", "1d", 0, 0, 0.5], ["Sb", "2g", 0, 0.5, 0.8667]], "relaxed_in": "r²SCAN", "starting_structure": "a calculated one from the Alexandria database"}, "values": {"log_moment_slope_with_log_volume": null, "hydrostatic_bulk_modulus_GPa": 113}, "ground_state": {"method": "r²SCAN", "program": "dft", "energy_above_hull_meV_per_atom": 36, "magnetic_order": "antiferromagnetic", "kind_of_order_is_decided_in_this_method": false}, "notes_on_the_results": {"notes": ["With 2% less and more volume (steps of 0.02 in ln V), and the shape and atoms relaxed, in the same magnetic order, the pressure changes by +2.35 and −2.15 GPa, which is a bulk modulus of 113 GPa. Each 1% of volume changes a by 0.43% and c by 0.14%.", "The moments are too weak for a slope, at 0.034 μB per atom. From the squeezed cell to the stretched one, the integral of the spin density's size is 0.000, 0.034 and 0.048 μB per atom.", "The remaining notes are on the crystal's structure and ground state.", "The magnetic order is undecided, since the lowest states are too close to rank with confidence. Only some starts reach its moments, and DFT often gives such a metal moments that the real one lacks, so this one's may not be real."]}, "run_times": {"this_property": ["r²SCAN relaxation in a fixed cell, 9 runs (20 atoms, 256 k-points, spin-polarised): from 87 s to 7.2 min (both of those: 3 steps) on 16 vCPUs, summing to 35 min."]}}